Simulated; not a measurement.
{"formula": "Sc2Ru5GeB2", "space_group": "P4/mbm", "property": "relaxed structure and formation energy", "method": {"name": "r²SCAN", "program": "dft", "known_error": "On alloys and other crystals with few anions or none in our tests, it missed measured formation enthalpies by 0.05 eV per atom and volumes by 1.5% on average. Its competing phases and elements may have used any of our builds. Put on one zero, their energies agreed within 0.13 meV per atom in nine of ten, but about one magnetic run in fifty ended in another state."}, "notes": ["A learned potential took the relaxation's first steps, and DFT finished it. No distortion of lower symmetry was looked for, except any that an order of spins or orbitals brings, so the crystal may be unstable against one.", "The hull is built from a list of measured and predicted phases of these elements, in the same method. Most of those were relaxed by a learned potential and then loosely by DFT, which in a few left the potential's cell as it was.", "In our tests the cohesive energies of 22 transition metals missed by 0.4 eV per atom on average, and a compound carries its elements' errors in proportion.", "The states at the Fermi level are averaged over about 0.1 eV.", "A label such as Ru1 counts that element's sites, in the structure's order.", "Our list of phases has no other structure of this formula, so none was compared."], "structure": {"cell": {"a": 9.3, "c": 3.011}, "sites": [["Sc", "4g", 0.1742, 0.6742, 0], ["Ru", "2c", 0, 0.5, 0.5], ["Ru", "8j", 0.0708, 0.2132, 0.5], ["Ge", "2a", 0, 0, 0], ["B", "4g", 0.3758, 0.8758, 0]], "relaxed_in": "r²SCAN", "before_relaxation": {"source": "a calculated one from the Alexandria database", "space_group": "P4/mbm", "cell": {"a": 9.368, "c": 3.036}, "sites": [["Sc", "4g", 0.1751, 0.6751, 0], ["Ru", "2c", 0, 0.5, 0.5], ["Ru", "8j", 0.07, 0.2141, 0.5], ["Ge", "2a", 0, 0, 0], ["B", "4g", 0.3749, 0.8749, 0]]}}, "values": {"formation_energy_eV_per_atom": -0.637, "energy_above_hull_meV_per_atom": 0, "cohesive_energy_eV_per_atom": 6.22, "band_gap_eV": 0.0, "states_at_fermi_level_per_eV_per_atom": 0.75, "unenhanced_sommerfeld_coefficient_mJ_per_K2_per_mol_of_atoms": 1.77, "density_g_per_cm3": 8.79, "volume_Å3_per_atom": 13.02, "magnetic_order": "none", "dimensions_of_bonding": 3, "is_polar": false, "nearest_neighbours_Å": {"Ru–B": 2.19, "Ru–Ge": 2.57, "Sc–B": 2.65}, "neighbours": {"Sc": "3 B (1 at 2.65 and 2 at 2.81 Å), 10 Ru (2 at 2.74, 4 at 2.83 and 4 at 2.93 Å) and 2 Sc at 3.01 Å", "Ru1": "4 B at 2.22 Å, 4 Sc at 2.74 Å and 6 Ru (4 at 2.75 and 2 at 3.01 Å)", "Ru2": "2 B at 2.19 Å (87° apart), 2 Ge at 2.57 Å, 6 Ru at 2.75 to 3.01 Å and 4 Sc (2 at 2.83 and 2 at 2.93 Å)", "Ge": "8 Ru at 2.57 Å [cube]", "B": "6 Ru (4 at 2.19 and 2 at 2.22 Å) and 3 Sc (1 at 2.65 and 2 at 2.81 Å)"}, "shortest_distances_of_other_pairs_Å": {"Ge–Ge": 3.01, "Sc–Ge": 3.44}, "lowest_mixture_of_other_formulas": [{"formula": "Sc2Ru5B4", "space_group": "Pbam", "share_of_atoms": 0.55, "formation_energy_eV_per_atom": -0.683, "structure_is_from": "the Materials Project"}, {"formula": "ScRuGe", "space_group": "P-62m", "share_of_atoms": 0.3, "formation_energy_eV_per_atom": -0.849, "structure_is_from": "the Materials Project"}, {"formula": "Ru", "share_of_atoms": 0.15}], "energy_above_that_mixture_meV_per_atom": -7}, "notes_on_the_results": {"notes": ["The formation energy is relative to hcp Sc (ferromagnetic in r²SCAN, unlike the real metal; the moments lower that metal by about 40 meV per Sc atom), hcp Ru, diamond Ge and α-rhombohedral B.", "The relaxed crystal is itself among the listed phases, one built by analogy with a form of Sc₂Ru₅GeSi₂.", "No lower state came from starting with parallel or opposed spins."]}, "run_times": {"relaxation_and_ground_state": ["The learned potential PET-MAD, first guess at the structure, which DFT may not use (20 atoms): 14 s on 4 vCPUs (AMD EPYC).", "r²SCAN single point, 7 runs (20 atoms): from 25 s (126 k-points, light settings) to 58 s (126 k-points, spin-polarised, light settings) on 4 vCPUs (Intel Xeon), summing to 5.0 min.", "r²SCAN single point, 6 runs: from 8 s (20 atoms, 352 k-points) to 23 s (40 atoms, 72 k-points, spin-polarised, light settings) on 16 vCPUs (AMD EPYC), summing to 86 s.", "r²SCAN relaxation, 2 runs (20 atoms): 12 s (144 k-points, 5 steps) and 12 s (352 k-points, 4 steps) on 16 vCPUs (AMD EPYC).", "r²SCAN single point with band energies (20 atoms, 162 k-points, bands at 114 k-points): 29 s on 16 vCPUs (Intel Xeon).", "Together these used 58 vCPU-minutes."]}}